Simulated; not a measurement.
{"formula": "Zr12TiZn3", "space_group": "P4/mmm", "property": "relaxed structure and formation energy", "method": {"name": "r²SCAN", "program": "dft", "known_error": "On alloys and other crystals with few anions or none in our tests, it missed measured formation enthalpies by 0.05 eV per atom and volumes by 1.5% on average. Its competing phases and elements may have used any of our builds. Put on one zero, their energies agreed within 0.13 meV per atom in nine of ten, but about one magnetic run in fifty ended in another state."}, "notes": ["A learned potential took the relaxation's first steps, and DFT finished it. No distortion of lower symmetry was looked for, except any that an order of spins or orbitals brings, so the crystal may be unstable against one.", "The hull is built from a list of measured and predicted phases of these elements, in the same method. Most of those were relaxed by a learned potential and then loosely by DFT, which in a few left the potential's cell as it was.", "In our tests the cohesive energies of 22 transition metals missed by 0.4 eV per atom on average, and a compound carries its elements' errors in proportion.", "The states at the Fermi level are averaged over about 0.1 eV.", "A label such as Zr1 counts that element's sites, in the structure's order.", "The formation energy is relative to ω-Zr (lower in r²SCAN than its usual form), ω-Ti (lower in r²SCAN than its usual form) and hcp Zn.", "Our list of phases has no other structure of this formula, so none was compared."], "values": {"formation_energy_eV_per_atom": -0.071, "energy_above_hull_meV_per_atom": 50, "cohesive_energy_eV_per_atom": 4.91, "band_gap_eV": 0.0, "states_at_fermi_level_per_eV_per_atom": 0.93, "unenhanced_sommerfeld_coefficient_mJ_per_K2_per_mol_of_atoms": 2.2, "density_g_per_cm3": 6.66, "volume_Å3_per_atom": 20.87, "magnetic_order": "none", "dimensions_of_bonding": 3, "is_polar": false, "nearest_neighbours_Å": {"Zr–Zr": 3.05, "Zr–Zn": 3.06, "Zr–Ti": 3.09}, "neighbours": {"Zr1": "4 Ti at 3.09 Å and 8 Zr at 3.11 Å [cuboctahedron]", "Zr2, Zr3 and Zr5": "8 Zr at 3.05 to 3.13 Å and 4 Zn at 3.06 to 3.09 Å [cuboctahedron]", "Zr4": "8 Zr (4 at 3.09, 2 at 3.11 and 2 at 3.13 Å), 2 Ti at 3.11 Å and 2 Zn at 3.12 Å [cuboctahedron]", "Ti": "12 Zr (4 at 3.09 and 8 at 3.11 Å) [cuboctahedron]", "Zn1 and Zn2": "12 Zr at 3.06 to 3.12 Å [cuboctahedron]"}, "lowest_mixture_of_other_formulas": [{"formula": "Zr", "share_of_atoms": 0.562}, {"formula": "ZrZn", "space_group": "Pm-3m", "share_of_atoms": 0.375, "formation_energy_eV_per_atom": -0.322, "structure_is_from": "the Materials Project"}, {"formula": "Ti", "share_of_atoms": 0.062}], "energy_above_that_mixture_meV_per_atom": 50}, "structure": {"cell": {"a": 4.372, "c": 17.468}, "sites": [["Zr", "1a", 0, 0, 0], ["Zr", "1b", 0, 0, 0.5], ["Zr", "2g", 0, 0, 0.255], ["Zr", "4i", 0, 0.5, 0.127], ["Zr", "4i", 0, 0.5, 0.3765], ["Ti", "1c", 0.5, 0.5, 0], ["Zn", "1d", 0.5, 0.5, 0.5], ["Zn", "2h", 0.5, 0.5, 0.2541]], "relaxed_in": "r²SCAN", "before_relaxation": {"source": "a calculated one from the Alexandria database", "space_group": "P4/mmm", "cell": {"a": 4.383, "c": 17.513}, "sites": [["Zr", "1a", 0, 0, 0], ["Zr", "1b", 0, 0, 0.5], ["Zr", "2g", 0, 0, 0.2539], ["Zr", "4i", 0, 0.5, 0.1262], ["Zr", "4i", 0, 0.5, 0.3761], ["Ti", "1c", 0.5, 0.5, 0], ["Zn", "1d", 0.5, 0.5, 0.5], ["Zn", "2h", 0.5, 0.5, 0.2534]]}}, "notes_on_the_results": {"notes": ["The relaxed crystal is itself among the listed phases, one from Alexandria.", "No lower state came from starting with parallel or opposed spins. The first, coarse run had moments, which died in the relaxation."]}, "run_times": {"relaxation_and_ground_state": ["The learned potential PET-MAD, first guess at the structure, which DFT may not use (16 atoms): 11 s on 4 vCPUs (Intel Xeon).", "r²SCAN single point, 11 runs (16 atoms): from 15 s (98 k-points, light settings) to 33 s (98 k-points, spin-polarised, light settings) on 4 vCPUs (AMD EPYC), summing to 5.2 min.", "r²SCAN single point, 3 runs (16 atoms): from 19 s to 21 s (both of those: 98 k-points, spin-polarised, light settings) on 16 vCPUs (AMD EPYC), summing to 59 s.", "r²SCAN relaxation, 2 runs (16 atoms, 144 k-points, spin-polarised, 6 steps): 42 s each on 16 vCPUs (AMD EPYC).", "r²SCAN single point with band energies (16 atoms, 243 k-points, bands at 100 k-points): 16 s on 16 vCPUs (AMD EPYC).", "Together these used 64 vCPU-minutes."]}}